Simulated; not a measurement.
{"formula": "Tl3Pr2TbS6", "space_group": "C2/m", "property": "effective masses", "method": {"name": "r²SCAN+rVV10 without spin–orbit coupling or phonons, as the bare bands' conductivity masses, averaged over each edge's carriers at 300 K", "program": "Our DFT code and BoltzTraP2 26.3.1", "known_error": "We have no test with 4f electrons in the core, and in our tests against HSE06 with spin–orbit coupling, r²SCAN's mean masses were 8% off for the electrons of 12 semiconductors and 13% off for the holes of nine, which were mostly too light."}, "notes": ["A carrier's mass is the harmonic mean over directions.", "The distance to the next band is the least at one k-point, among the states within 0.1 eV of the edge.", "Real 4f levels, which are left out, can lie within the gap, and then take the place of a band edge.", "Coordinates of k are in the reciprocal axes of the conventional cell.", "The remaining notes are on the crystal's structure and ground state.", "Pr and Tb are calculated as trivalent, with their 4f electrons held in the core, so those moments and levels are left out. Their PAW files are pslibrary's, regenerated with an added f projector that was set by agreement with VASP.", "The gap in r²SCAN+rVV10 is typically 20 to 30% too narrow, by our tests.", "The ground state's values with spin–orbit coupling are our DFT code's without it, plus the changes that VASP finds in r²SCAN, since our DFT code can't add it with our PAW files that hold 4f electrons in the core."], "values": {"electron_mass_mₑ": 0.99, "electron_masses_by_direction_mₑ": {"along a": 0.65, "along b": 0.76, "normal to the ab plane": 5.8}, "electron_density_of_states_mass_mₑ": 3.3, "effective_density_of_conduction_states_at_300_K_per_cm3": 1.5e+20, "conduction_bottom_at": "zone-boundary point k = (0.5, 0.5, −0.5)", "distance_to_the_next_conduction_band_eV": 0.15, "hole_mass_mₑ": 0.36, "hole_masses_by_direction_mₑ": {"normal to the ab plane": 0.22, "along a": 0.51, "along b": 0.51}, "hole_density_of_states_mass_mₑ": 0.37, "effective_density_of_valence_states_at_300_K_per_cm3": 5.8e+18, "valence_top_at": "zone-boundary point k = (0, 0, 0.5)", "distance_to_the_next_valence_band_eV": 1.07}, "structure": {"cell": {"a": 7.146, "b": 12.374, "c": 7.802, "beta": 107.76}, "sites": [["Tl", "2a", 0, 0, 0], ["Tl", "4g", 0, 0.3323, 0], ["Pr", "4h", 0, 0.1667, 0.5], ["Tb", "2d", 0, 0.5, 0.5], ["S", "4i", 0.2463, 0, 0.708], ["S", "8j", 0.2302, 0.3385, 0.7055]], "relaxed_in": "r²SCAN+rVV10", "starting_structure": "a calculated one from the Alexandria database"}, "ground_state": {"method": "r²SCAN+rVV10", "program": "our DFT code", "energy_above_hull_meV_per_atom": 4, "magnetic_order_without_4f_moments": "none"}, "run_times": {"this_property": ["Our DFT code, r²SCAN+rVV10 single point with band energies, 6 runs (12 atoms, 30 k-points): from 10 s (bands at 55 k-points) to 35 s (bands at 320 k-points) on 16 vCPUs (Intel Xeon), summing to 2.3 min.", "BoltzTraP2, band interpolation and Boltzmann transport (12 atoms, 4 bands, 729 irreducible k-points): 22 s on 4 vCPUs (Intel Xeon).", "Together these used 38 vCPU-minutes."]}}